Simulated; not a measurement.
{"formula": "ScAsO4·H2O", "space_group": "P-1", "property": "spin–orbit splittings at the band edges", "method": {"name": "r²SCAN with spin–orbit coupling", "program": "dft", "known_error": "In our tests on 11 semiconductors with no atom heavier than tellurium, r²SCAN's split-off energies were typically 5% under the measured ones (in Carrier and Wei, arXiv:cond-mat/0403409), while its gaps are usually too narrow, and its spin splittings have had only one test against measurement (Sakano et al., arXiv:1205.3005)."}, "notes": ["The bands, and so the gap, were made self-consistent with spin–orbit coupling, with no atom moved.", "The crystal has an inversion, which with time reversal keeps every level twofold, so no band's spins are split.", "Coordinates of k are in the reciprocal axes of the conventional cell.", "The remaining notes are on the crystal's structure and ground state.", "The gap in r²SCAN is typically 20 to 30% too narrow, by our tests."], "values": {"r²SCAN_gap_without_the_coupling_eV": 5.08, "r²SCAN_gap_with_the_coupling_eV": 5.08, "valence_top_at": "near k = (0.39, 0.29, −0.44)", "conduction_bottom_at": "zone-boundary point k = (0.5, 0, −0.5)", "valence_spin_splitting_meV": 0, "valence_spin_splitting_coefficient_α_eV_Å": 0, "conduction_spin_splitting_meV": 0, "conduction_spin_splitting_coefficient_α_eV_Å": 0}, "structure": {"cell": {"a": 5.614, "b": 5.67, "c": 6.797, "alpha": 98.77, "beta": 94.41, "gamma": 107.71}, "sites": [["Sc", "2i", 0.1389, 0.2271, 0.2112], ["H", "2i", 0.3934, 0.8511, 0.2138], ["H", "2i", 0.4178, 0.8834, 0.8053], ["As", "2i", 0.2381, 0.3786, 0.7442], ["O", "2i", 0.1241, 0.1475, 0.8793], ["O", "2i", 0.1179, 0.2679, 0.5049], ["O", "2i", 0.1546, 0.6305, 0.8354], ["O", "2i", 0.4139, 0.0305, 0.227], ["O", "2i", 0.4444, 0.5445, 0.2234]], "relaxed_in": "r²SCAN", "starting_structure": "a guess, made by putting other elements into another crystal's structure, and relaxing or resizing it with learned potentials"}, "ground_state": {"method": "r²SCAN", "program": "dft", "energy_above_hull_meV_per_atom": 0, "magnetic_order": "none"}, "notes_on_the_results": {"notes": ["Without the coupling, neither edge is a threefold level that lies clear of the other bands, so no split-off energy is given."]}, "run_times": {"this_property": ["r²SCAN+SOC single point with band energies (18 atoms, 48 k-points, with a search for the band edges over many further k-points): 10 s on 16 vCPUs (AMD EPYC)."]}}